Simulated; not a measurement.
{"series": "CH2NHC* → CH2NC* + H*, on the clean faces of conductors", "what_changes": "the face", "about": "These values are gathered from the members' own records, and the series may have further members that aren't given here. A pair of members is compared in the methods that have both. The methods disagree on it if two put it in opposite orders, each by more than any stated margin, and it's otherwise too close to tell if one is within that margin. Signs are counted likewise. A percentage is null where the mean size is within the margin. Agreement between methods doesn't show that they're right.", "quantities": [{"quantity": "the reaction's energy, in eV", "methods_and_checks": ["Plane-wave PAW DFT. rev-vdW-DF2 made the structures and vibrations, from starts that learned potentials proposed, and r²SCAN+rVV10, optB88-vdW and RPBE are single points on those structures. optB88-vdW is close kin to rev-vdW-DF2, so their agreement shows little, and RPBE has no dispersion, so it binds large fragments too weakly. A star marks what is adsorbed. Each fragment is alone in its cell on a clean face, where a film that grows is crowded and rough. Energies are electronic, with no zero-point energy unless they say so. Against 9 binding energies of H, O and small molecules on Ru, Rh and Ir, derived from measurements, the mean absolute error was 0.33 eV (29% of the mean size) in rev-vdW-DF2, 0.49 (43%) in r²SCAN+rVV10, 0.33 (29%) in optB88-vdW and 0.29 (25%) in RPBE. In rev-vdW-DF2, all of them were too strong. RPBE's error is mostly that of NH₃ and two alkanes, which it binds too weakly or not at all. In rev-vdW-DF2, 7 differences between them of over 0.2 eV (0.61 on average) were 25% off, and 100% had the right sign. So rev-vdW-DF2 missed our pass mark (0.2 eV and 25%, with differences under 50% off and 85% right in sign). Trends between faces are barely tested. No measured case had a halogen, a precursor or a large ligand, or was on Mo or a compound."], "members": [{"member": "CoSi₂(111)", "rev-vdW-DF2": 0.38, "r²SCAN+rVV10": 0.38, "optB88-vdW": 0.37, "RPBE": 0.35}, {"member": "δ-Ni₂Si(100)", "rev-vdW-DF2": -0.25, "r²SCAN+rVV10": -0.19, "optB88-vdW": -0.36, "RPBE": -0.52}], "agreement": {"margin": 0.05, "all methods but RPBE": {"on_each_member's_sign": {"agree": 2, "disagree": 0}, "on_each_pair's_order": {"agree": 1, "disagree": 0}}, "all methods": {"on_each_member's_sign": {"agree": 2, "disagree": 0}, "on_each_pair's_order": {"agree": 1, "disagree": 0}}, "r²SCAN+rVV10 against rev-vdW-DF2": {"on_each_member's_sign": {"agree": 2, "disagree": 0}, "on_each_pair's_order": {"agree": 1, "disagree": 0}, "mean_difference": 0.03, "mean_absolute_difference_as_percent_of_the_mean_size": 9.5, "mean_absolute_difference_in_changes_between_members_as_percent_of_their_mean_size": 9.5}, "optB88-vdW against rev-vdW-DF2": {"on_each_member's_sign": {"agree": 2, "disagree": 0}, "on_each_pair's_order": {"agree": 1, "disagree": 0}, "mean_difference": -0.06, "mean_absolute_difference_as_percent_of_the_mean_size": 19.0, "mean_absolute_difference_in_changes_between_members_as_percent_of_their_mean_size": 15.9}, "RPBE against rev-vdW-DF2": {"on_each_member's_sign": {"agree": 2, "disagree": 0}, "on_each_pair's_order": {"agree": 1, "disagree": 0}, "mean_difference": -0.15, "mean_absolute_difference_as_percent_of_the_mean_size": 47.6, "mean_absolute_difference_in_changes_between_members_as_percent_of_their_mean_size": 38.1}}}, {"quantity": "the barrier, as the rise from the reactants to the highest of them, the top and the products, in eV", "methods_and_checks": ["Plane-wave PAW DFT. rev-vdW-DF2 made the structures and vibrations, from starts that learned potentials proposed, and r²SCAN+rVV10, optB88-vdW and RPBE are single points on those structures. optB88-vdW is close kin to rev-vdW-DF2, so their agreement shows little, and RPBE has no dispersion, so it binds large fragments too weakly. A star marks what is adsorbed. Each fragment is alone in its cell on a clean face, where a film that grows is crowded and rough. Energies are electronic, with no zero-point energy unless they say so. Against 15 barriers of small molecules on Ru, Rh, Ir and NiAl, derived from measurements (three are those of functionals that match molecular beams, one of them RPBE), the mean absolute error was 0.41 eV (46% of the mean size) in rev-vdW-DF2, 0.50 (55%) in r²SCAN+rVV10, 0.35 (39%) in optB88-vdW and 0.16 (18%) in RPBE. On average rev-vdW-DF2 put the 7 from the gas 0.56 eV (77%) too low, the 5 splittings on the surface 0.29 eV (31%) too low and the 3 recombinations 0.28 eV (22%) too high. In rev-vdW-DF2, 29 differences between them of over 0.2 eV (0.87 on average) were 58% off, and 86% had the right sign. So rev-vdW-DF2 missed our pass mark (0.2 eV and 25%, with differences under 50% off and 85% right in sign). RPBE met it. Trends between faces are barely tested. No measured case had a halogen, a precursor or a large ligand, or was on Mo or a silicide."], "members": [{"member": "CoSi₂(111)", "rev-vdW-DF2": 1.35, "r²SCAN+rVV10": 1.46, "optB88-vdW": 1.36, "RPBE": 1.44}, {"member": "δ-Ni₂Si(100)", "rev-vdW-DF2": 0.91, "r²SCAN+rVV10": 1.1, "optB88-vdW": 0.89, "RPBE": 0.82}], "agreement": {"margin": 0.05, "all methods but RPBE": {"on_each_member's_sign": {"agree": 2, "disagree": 0}, "on_each_pair's_order": {"agree": 1, "disagree": 0}}, "all methods": {"on_each_member's_sign": {"agree": 2, "disagree": 0}, "on_each_pair's_order": {"agree": 1, "disagree": 0}}, "r²SCAN+rVV10 against rev-vdW-DF2": {"on_each_member's_sign": {"agree": 2, "disagree": 0}, "on_each_pair's_order": {"agree": 1, "disagree": 0}, "mean_difference": 0.15, "mean_absolute_difference_as_percent_of_the_mean_size": 13.3, "mean_absolute_difference_in_changes_between_members_as_percent_of_their_mean_size": 18.2}, "optB88-vdW against rev-vdW-DF2": {"on_each_member's_sign": {"agree": 2, "disagree": 0}, "on_each_pair's_order": {"agree": 1, "disagree": 0}, "mean_difference": -0.005, "mean_absolute_difference_as_percent_of_the_mean_size": 1.3, "mean_absolute_difference_in_changes_between_members_as_percent_of_their_mean_size": 6.8}, "RPBE against rev-vdW-DF2": {"on_each_member's_sign": {"agree": 2, "disagree": 0}, "on_each_pair's_order": {"agree": 1, "disagree": 0}, "mean_difference": 0.0, "mean_absolute_difference_as_percent_of_the_mean_size": 8.0, "mean_absolute_difference_in_changes_between_members_as_percent_of_their_mean_size": 40.9}}}]}